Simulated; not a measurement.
{"formula": "BaClF", "space_group": "P4/nmm", "property": "sound speeds, the Debye temperature, and rough estimates of the thermal conductivity", "method": {"name": "Christoffel's equation for sound, starting from the crystal as relaxed in r²SCAN", "program": "VASP 6.6.1", "run_in": "r²SCAN", "by_quantity": ["Debye temperature, longitudinal speed of sound, transverse speed of sound: r²SCAN, from the elastic constants"], "in_general": "The elastic constants, from strained cells in the ground state's own method, give the speeds and the Debye temperature. Cahill's model gives the conductivity of a glass, and Slack's formula a rough one for the crystal, with no scattering calculated and the anharmonicity guessed from Poisson's ratio. In our test on 51 measured crystals, with r²SCAN's elastic constants, Slack's was typically off by a factor of 2.6, either way. The ground state's own program gives the stresses. Our own scripts fit the elastic constants to them, and apply the published formulas."}, "values": {"longitudinal_sound_speed_of_a_polycrystal_in_km/s": 4.04, "shear_sound_speed_of_a_polycrystal_in_km/s": 2.14, "Debye_mean_of_the_sound_speeds_in_km/s": 2.39, "highest_sound_speed_in_any_direction_in_km/s": 4.13, "lowest_sound_speed_in_any_direction_in_km/s": 1.91, "acoustic_impedance_of_a_polycrystal_in_MRayl": 18.3, "Debye_temperature_from_the_elastic_constants_in_K": 249, "least_lattice_thermal_conductivity_at_300_K_by_Cahill's_model_in_W/(m_K)": 0.54, "lattice_thermal_conductivity_at_300_K_by_Slack's_formula_in_W/(m_K)": 2.7}, "structure": {"origin_choice": 2, "cell": {"a": 4.405, "c": 7.238}, "sites": [["Ba", "2c", 0.25, 0.25, 0.2039], ["Cl", "2c", 0.25, 0.25, 0.6496], ["F", "2a", 0.75, 0.25, 0]], "relaxed_in": "r²SCAN", "starting_structure": "a measured one from the Crystallography Open Database"}, "notes_on_the_results": {"notes": ["Sound, from the elastic constants by VASP's r²SCAN: in a polycrystal 4.04 km/s lengthwise and 2.14 in shear, from a bulk modulus of 46.3 GPa, a shear modulus of 20.9 GPa and a density of 4.53 g/cm³. Its acoustic impedance is 18.3 MRayl.", "The three waves' speeds in km/s are 4.12, 2.32 and 2.16 along a; 3.76, 2.16 and 2.16 along c. Over all directions they range from 1.91 to 4.13.", "Debye temperature: 249 K, from a mean speed of 2.39 km/s, which is over the single crystal's directions and weights the slowest waves most.", "Cahill's model gives 0.54 W/(m K) at 300 K for the conductivity that its lattice would have as a glass, which is roughly the least that it could have.", "Slack's formula gives 2.7 W/(m K) at 300 K, for 6 atoms in the primitive cell and a Grüneisen parameter of 1.80, which is only guessed from Poisson's ratio, 0.30. No scattering of phonons was calculated."]}, "run_times": {"this_calculation": ["The learned potential PET-OMat, finite-difference Hessian to precondition DFT's relaxation, 4 runs (6 atoms): 8 to 9 s each on 4 vCPUs (Intel Xeon), summing to 33 s.", "VASP, r²SCAN relaxation in a fixed cell for the elastic constants, 2 runs (6 atoms, 128 k-points, 3 steps): 1.7 to 2.8 min each on 16 vCPUs.", "VASP, r²SCAN relaxation in a fixed cell for the elastic constants, 2 runs (6 atoms, 128 k-points, 2 steps): 3.2 min each on 4 vCPUs (AMD EPYC).", "Together these used 1.7 vCPU-hours."]}}